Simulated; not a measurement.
{"formula": "Sc3IrGa3Ge2", "space_group": "P-62m", "property": "surface energy and work function", "of": {"face": "(1 0 -1 0)", "termination": "Sc, with Ge at 0.45 Å beneath it as cut"}, "method": {"name": "r²SCAN on a slab", "program": "dft", "known_error": "In our r²SCAN tests, work functions were 0.2 eV too low on average and up to 0.7 (37 faces of 16 crystals), and five elements' mean surface energies within 21% of measurement; compounds' are untested."}, "notes": ["The surface stress is rough: in our test on one face of a metal, it went from 0.8 to 1.9 N/m with the mesh and the thickness.", "The cut breaks 14.8 Sc–Ga (3.08 Å), 14.8 Sc–Ge (2.86 Å), 14.8 Sc–Sc (3.49 Å) and 7.4 Ga–Ge (2.59 Å) bonds per nm², for the two new faces together.", "The slab is bare and stoichiometric. A learned potential (PET-OMat) chose its cut and starting positions, from which r²SCAN relaxed it. A reconstruction may have been missed, and no other thickness was tried.", "The values leave out spin–orbit coupling."], "structure": {"cell": {"a": 6.672, "c": 4.049}, "sites": [["Sc", "3f", 0.4116, 0, 0], ["Ir", "1a", 0, 0, 0], ["Ga", "3g", 0.7598, 0, 0.5], ["Ge", "2d", "1/3", "2/3", 0.5]], "relaxed_in": "r²SCAN", "starting_structure": "a calculated one from the Alexandria database", "slab": {"atoms": 27, "thickness_A": 17.3, "surface_cell": {"a": 4.05, "b": 6.67, "gamma": 90.0}}}, "values": {"surface_energy_J_per_m2": 1.18, "work_function_eV": 3.6, "tensile_surface_stress_averaged_over_directions_N_per_m": 1.5, "outer_atoms_move_out_from_slab_middle_A": {"Sc": -0.17}}, "ground_state": {"method": "r²SCAN", "program": "dft", "energy_above_hull_meV_per_atom": 0, "magnetic_order": "none"}, "run_times": {"this_property": ["The learned potential PET-OMat, first guess at the structure, which DFT may not use (9 atoms): 11 s on 4 vCPUs (AMD EPYC).", "The learned potential PET-OMat, screening and relaxations of candidate slabs, 3 runs (at most 112 atoms): from 36 s (1 face) to 5.3 min (11 faces) on 16 vCPUs, summing to 7.0 min.", "r²SCAN relaxation in a fixed cell, 3 runs (cell with vacuum): from 24 s (27 atoms, 36 k-points, 6 steps) to 88 s (36 atoms, 36 k-points, 6 steps) on 16 vCPUs, summing to 2.8 min.", "r²SCAN single point, 3 runs (cell with vacuum): from 29 s (27 atoms, 81 k-points) to 36 s (36 atoms, 70 k-points) on 16 vCPUs, summing to 97 s.", "r²SCAN single point, 3 runs (9 atoms): from 21 s (1,377 k-points) to 71 s (1,512 k-points) on 4 vCPUs (AMD EPYC), summing to 2.3 min.", "Together these used 3.2 vCPU-hours.", "These runs were for 3 cuts of its faces together."]}}